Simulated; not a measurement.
{"formula": "CdCrSnS4", "space_group": "Imma", "property": "plasma frequency and Fermi velocity", "method": {"name": "r²SCAN", "program": "The DFT code and BoltzTraP2 26.3.1", "known_error": "In our tests on 28 metals, its plasma frequencies missed the measured ones by 13% in the median and were mostly too high, most of all in the magnets Fe and FeSn, at 1.7 and 2.6 times the measured."}, "notes": ["BoltzTraP2 interpolated the bands from 298 irreducible k-points. The sums over the Fermi surface are at 300 K, without spin–orbit coupling. The plasma frequency is Drude's, unscreened. All electrons are taken to have one mean free path λ, which isn't calculated. Correlations that make electrons heavier are left out.", "These are the figures of the magnetic order that is given, and can change much with that order.", "The remaining notes are on the crystal's structure and ground state.", "Without a U, r²SCAN can turn an insulating sulfide or selenide with moments into a metal, as r²SCAN did GaV₄S₈ in our tests, though most such metals had no gap in HSE06 either.", "r²SCAN can give a metal moments that are too large, or that the real one lacks, and can choose the wrong order."], "structure": {"cell": {"a": 7.405, "b": 7.564, "c": 10.775}, "sites": [["Cd", "4e", 0, 0.25, 0.6297], ["Cr", "4c", 0.25, 0.25, 0.25], ["Sn", "4a", 0, 0, 0], ["S", "8h", 0, 0.0362, 0.2447], ["S", "8i", 0.2462, 0.25, 0.0278]], "relaxed_in": "r²SCAN", "starting_structure": "a calculated one from the Alexandria database"}, "values": {"plasma_frequency_eV": 2.19, "rms_fermi_velocity_1e5_m_per_s": 4.0, "resistivity_times_mean_free_path_1e-16_ohm_m2": 44.4, "lowest_plasma_frequency_eV": 2.01, "highest_plasma_frequency_eV": 2.42, "resistivity_times_mean_free_path_along_best_axis_1e-16_ohm_m2": 40.3, "resistivity_times_mean_free_path_along_worst_axis_1e-16_ohm_m2": 48.9, "spin_polarisation_of_current_percent": 4}, "ground_state": {"method": "r²SCAN", "program": "dft", "energy_above_hull_meV_per_atom": 67, "magnetic_order": "ferromagnetic"}, "notes_on_the_results": {"notes": ["The plasma frequency is 2.42 eV along c, 2.10 along b and 2.01 along a, with a root mean square of 2.19.", "The resistivity times λ is 40.3 × 10⁻¹⁶ Ω m² along c, 44.8 along a and 48.9 along b, with a harmonic mean of 44.4.", "The mean plasma frequency is 1.58 eV for the majority spin and 1.51 eV for the minority spin, which add in squares. In these sums the two spins have 0.16 and 0.09 states per eV and atom, with root-mean-square velocities of 3.60 and 4.63 × 10⁵ m/s. With one relaxation time, the current's spin polarisation is 4%, in favour of the majority spin."]}, "run_times": {"this_property": ["r²SCAN single point with band energies, 5 runs (14 atoms, 300 k-points, spin-polarised): from 44 s (bands at 54 k-points) to 1.8 min (bands at 320 k-points) on 16 vCPUs (Intel Xeon), summing to 5.7 min.", "BoltzTraP2, band interpolation and Boltzmann transport, 3 runs (14 atoms): from 3 s (6 bands, 54 irreducible k-points) to 4 s (7 bands, 298 irreducible k-points) on 4 vCPUs (AMD EPYC), summing to 10 s.", "Together these used 92 vCPU-minutes."]}}